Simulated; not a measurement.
{"formula": "TaNbRhPt", "space_group": "Pmmm", "property": "Bader charges", "method": {"name": "r²SCAN, with Bader's analysis of the density", "program": "our DFT code", "known_error": "In our tests on over 100 crystals, our DFT code's and VASP's mean charges of an element differed by 0.01 e in the median, and by about 0.3 e at most, in perchlorates, where our DFT code's match a calculation with all the electrons."}, "notes": ["A Bader charge is not an oxidation state: in a salt it's usually smaller, and in an alloy it also counts how the atoms share the space.", "Our own script averages the atoms' charges, and gives any maximum of the density on a bond between two like atoms of a non-metal or metalloid to those atoms.", "Electrons between the atoms, as in an electride, count as an atom's unless the density has a maximum there.", "The values leave out spin–orbit coupling."], "values": {"mean_charges_e": {"Ta": 1.15, "Nb": 1.07, "Rh": -0.82, "Pt": -1.4}, "mean_basin_volumes_Å3": {"Ta": 13.7, "Nb": 13.2, "Rh": 16.9, "Pt": 19.6}}, "structure": {"cell": {"a": 3.981, "b": 3.998, "c": 3.987}, "sites": [["Ta", "1a", 0, 0, 0], ["Nb", "1f", 0.5, 0.5, 0], ["Rh", "1g", 0, 0.5, 0.5], ["Pt", "1d", 0.5, 0, 0.5]], "relaxed_in": "r²SCAN", "starting_structure": "a calculated one from the Alexandria database"}, "ground_state": {"method": "r²SCAN", "program": "our DFT code", "energy_above_hull_meV_per_atom": 2, "magnetic_order": "none"}, "run_times": {"this_property": ["Our DFT code, r²SCAN single point with Bader charges (4 atoms, 3,168 k-points): 29 s on 4 vCPUs (AMD EPYC)."]}}